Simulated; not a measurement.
{"formula": "MgMo2Ir3", "space_group": "P4/mmm", "property": "optical response and colour of a metal", "method": {"name": "r²SCAN", "program": "dft", "known_error": "In our tests on 21 metals, its reflectance near 633 nm missed the measured one by 4 percentage points in the median, but by 19 to 28 in copper, TiN and AuAl₂, and in an earlier test by 38 in VN."}, "notes": ["The spectrum is that of independent particles, without local fields or spin–orbit coupling. The free electrons' damping isn't calculated, but taken as 0.1 eV. The transitions between bands are smeared by 0.1 eV, and their lifetimes, which would smooth peaks and dips, are left out.", "A reflectance is a flat surface's at normal incidence, and the colour is that of its mirror reflection in daylight. They and ε are means over polarisations. The film is free-standing and has that mean ε, and the sunlight is AM1.5G. The sphere is far smaller than the wavelength, and a value for a range is a mean over photon energy.", "The lowest plasmon is taken as the first energy at which ε₁ rises through zero with an ε₂ under 2, or under 5 if that zero is sharp. The strongest peak of energy loss can lie far higher. Over 8 eV ε₁ often grazes zero, so the plasmon can be many eV wide, and another zero could have counted. Its energy hasn't been tested against measurement."], "values": {"unscreened_plasma_energy_of_free_electrons_eV": 6.4, "least_unscreened_plasma_energy_over_polarisations_eV": 5.56, "polarisation_of_plasmon_and_onset": "across c", "lowest_plasmon_eV": 13.41, "interband_onset_eV": null, "reflectance_percent": {"450 nm": 61, "550 nm": 64, "633 nm": 62, "650 nm": 62}, "permittivity_at_633_nm": {"ε1": 0.69, "ε2": 35}, "interband_ε2": {"0.5 eV": 37, "0.75 eV": 34, "1 eV": 40, "1.25 eV": 39, "1.5 eV": 37, "2 eV": 35, "3 eV": 24, "5 eV": 12}, "colour_CIELAB": {"L*": 83, "a*": -1, "b*": 1, "C*": 1}, "sunlight_absorbed_by_an_opaque_piece_percent": 34, "daylight_through_a_10_nm_film_percent": 12, "width_of_hyperbolic_range_eV": 0.0, "absorption_of_a_small_sphere_in_water_um2_per_um3": {"400 to 700 nm": 9.0, "700 to 1350 nm": 3.6}, "mean_interband_ε2_from_800_to_2500_nm": 37}, "structure": {"cell": {"a": 2.815, "c": 11.238}, "sites": [["Mg", "1a", 0, 0, 0], ["Mo", "2g", 0, 0, 0.3285], ["Ir", "1d", 0.5, 0.5, 0.5], ["Ir", "2h", 0.5, 0.5, 0.1699]], "relaxed_in": "r²SCAN", "starting_structure": "a calculated one from the Alexandria database"}, "ground_state": {"method": "r²SCAN", "program": "dft", "energy_above_hull_meV_per_atom": 19, "magnetic_order": "none"}, "notes_on_the_results": {"notes": ["The free electrons' plasma energy is 6.40 eV (6.8 across c and 5.6 along c). The plasmon is given for light polarised across c, where the crystal conducts best. That polarisation's ε₁ first rises through zero at 1.35 eV, but with an ε₂ of 37 that is too damped to count as a plasmon. The lowest zero that is sharp, or has little loss, is the plasmon at 13.41 eV.", "For light polarised across c, the ε₂ of the transitions between bands is already over 1 at 0.3 eV, the lowest energy that is looked at, so no onset is given. A clear window, in which it stays under 1 just above the plasmon, is looked for only where the plasmon lies under 5 eV.", "The absorption of a small sphere of it in water has no strong, clear peak between 0.5 and 5 eV, but rises to 42 μm² per μm³ by 5 eV. The sphere's plasmon needs ε₁ near −3.5 and a small ε₂.", "From 3.76 eV to 4.08 eV, ε₁ is negative for one polarisation and positive for another, and that is the widest of several such stretches. But to count as hyperbolic it has to be larger in size than ε₂ in both, and no such range is 0.05 eV wide. Within that stretch it comes nearest at 3.88 eV, where ε is −8.5 + 17i across c and 0.72 + 16i along c."]}, "run_times": {"this_property": ["r²SCAN single point with independent-particle optics (6 atoms, 676 k-points, 338-point k-mesh for the optics, 99 bands, k·p interpolation between the k-points): 79 s on 4 vCPUs (AMD EPYC)."]}}